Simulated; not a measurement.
{"formula": "Ag12Au3In", "space_group": "P4/mmm", "property": "Mössbauer parameters", "of": {"nucleus": "197Au"}, "method": {"name": "r²SCAN", "program": "dft", "known_error": "In our tests on ten salts, and no alloy, its splittings missed the measured ones by 0.4 mm/s on average, and by as much where they were small."}, "notes": ["Spin–orbit coupling is left out, which can move the gradients at and beside Au and In. In our tests it moved some heavy elements' by next to nothing, and Bi's in Bi₂Se₃ by over half."], "caution": "Some of these results are doubtful; see the notes after them.", "values": {"sites": {"Au1": {"isomer_shift_mm_per_s": null, "quadrupole_splitting_mm_per_s": null}, "Au2": {"isomer_shift_mm_per_s": null, "quadrupole_splitting_mm_per_s": null}}}, "structure": {"cell": {"a": 4.134, "c": 16.445}, "sites": [["Ag", "1a", 0, 0, 0], ["Ag", "1b", 0, 0, 0.5], ["Ag", "2g", 0, 0, 0.2469], ["Ag", "4i", 0, 0.5, 0.1233], ["Ag", "4i", 0, 0.5, 0.3708], ["Au", "1c", 0.5, 0.5, 0], ["Au", "2h", 0.5, 0.5, 0.2461], ["In", "1d", 0.5, 0.5, 0.5]], "relaxed_in": "r²SCAN", "starting_structure": "a calculated one from the Alexandria database"}, "ground_state": {"method": "r²SCAN", "program": "dft", "energy_above_hull_meV_per_atom": 14, "magnetic_order": "none"}, "notes_on_the_results": {"notes": ["The parameters are for atoms at rest. They are calculated with harder PAW data than usual. Velocities are for the γ ray of 77.3 keV. A site's number counts its element's sites in the structure's order.", "At Au1 the isomer shift comes out as +1.40 mm/s.", "At Au1 the quadrupole splitting comes out as 0.06 mm/s in size. That isn't given as a value, since a coarser mesh of k-points changes it by 0.20 mm/s.", "At Au2 the isomer shift comes out as +1.44 mm/s.", "At Au2 the quadrupole splitting comes out as 0.01 mm/s in size. That isn't given as a value, since a coarser mesh of k-points changes it by 0.16 mm/s.", "The isomer shift is against a source in Pt, from the density at the nucleus by a straight line that is fitted to the measured shifts of 12 sites. It misses those by nearly a fifth of their range, so the shift isn't given as a value."]}, "run_times": {"this_property": ["r²SCAN single point with electric field gradients (16 atoms, 676 k-points, 800 eV cutoff): 52 s on 16 vCPUs (AMD EPYC).", "r²SCAN single point with electric field gradients (16 atoms, 288 k-points, 800 eV cutoff): 2.5 min on 4 vCPUs (Intel Xeon).", "Together these used 24 vCPU-minutes."]}}